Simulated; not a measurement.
{"formula": "K2Na2Sb2F10·3H2O", "space_group": "Cmcm", "property": "refractive index and optical absorption", "method": {"name": "r²SCAN by independent particles, moved to HSE06's gap, without excitons, local fields, phonons or spin–orbit coupling", "program": "dft", "known_error": "In our tests on 54 crystals with direct gaps over 1.2 eV, it missed the refractive index measured below the gap by 3% on average, while Abbe numbers were about a quarter too high, and absorption near the edge was often only half the measured."}, "notes": ["If p, d or f levels of Sb form a band edge, spin–orbit coupling mixes them, which can brighten a weak or forbidden transition, though not one that parity forbids, and can shrink the spread between polarisations.", "The onsets share the error of HSE06's gap. In our tests on 19 crystals other than halides to which it gave over 6 eV, HSE06 missed the measured gap, mostly an edge of absorption, by 0.65 eV on average, and was usually too narrow.", "Coordinates of k are in the reciprocal axes of the conventional cell.", "The remaining notes are on the crystal's structure and ground state.", "The gap in r²SCAN is typically 20 to 30% too narrow, by our tests."], "values": {"refractive_index_at_long_wavelengths": 1.52, "electronic_permittivity": 2.31, "refractive_index_at_589_nm": 1.54, "refractive_index_at_589_nm_by_polarisation": {"along a": 1.55, "along b": 1.55, "along c": 1.51}, "birefringence_at_long_wavelengths": 0.035, "birefringence_at_589_nm": 0.036, "abbe_number": 45, "onset_of_direct_absorption_at_1_per_μm_eV": 6.2, "onset_above_band_gap_eV": 0.14, "onset_of_direct_absorption_at_10_per_μm_eV": 6.31, "direct_absorption_at_589_nm_per_μm": 0, "efficiency_of_an_ideal_solar_cell_0.5_μm_thick_by_direct_absorption_percent": 0.0}, "structure": {"cell": {"a": 8.488, "b": 8.591, "c": 17.304}, "sites": [["K", "8e", 0.2379, 0, 0], ["Na", "8f", 0, 0.2598, 0.1164], ["Sb", "8f", 0, 0.259, 0.6319], ["O", "4c", 0, 0.3223, 0.25], ["O", "8g", 0.2376, 0.0152, 0.25], ["H", "8g", 0.0923, 0.3906, 0.25], ["H", "16h", 0.169, 0.0268, 0.2056], ["F", "8f", 0, 0.0055, 0.6282], ["F", "8f", 0, 0.2149, 0.5185], ["F", "8f", 0, 0.4826, 0.5893], ["F", "16h", 0.2384, 0.2527, 0.6033]], "relaxed_in": "r²SCAN", "starting_structure": "a calculated one from the Materials Cloud three-dimensional crystals database, as copied in the data set Massive Atomic Diversity"}, "ground_state": {"method": "r²SCAN", "program": "dft", "energy_above_hull_meV_per_atom": 0, "magnetic_order": "none"}, "notes_on_the_results": {"notes": ["Every transition is moved up by 0.83 eV, which makes the least direct gap 6.13 eV, as in HSE06. The band gap in HSE06 is 6.06 eV, and without phonons nothing is absorbed between the two.", "The transition across r²SCAN's least direct gap, at the zone-boundary point k = (0.5, 0.5, 0), is weak: its Kane energy 2|p|²/m is 0.14 eV, as a mean over polarisations (0.00 along a, 0.00 along b and 0.42 along c). That is summed over the 2 transitions within about 0.03 eV of the lowest. The first transition at that point whose mean Kane energy is 1 eV or more lies 0.59 eV higher.", "Some polarisation reaches 1 per μm at 6.15 eV, and at 6.64 eV all of them do, a spread of 0.50 eV. By axis, it is first reached at 6.64 eV along a, 6.63 eV along b and 6.15 eV along c.", "Up to 13 eV, the mean ε₂, smoothed by 0.1 eV, has 5 peaks, of which the lowest in energy and the most prominent are 3.3 at 6.8 eV, 2.7 at 7.4 eV, 3.1 at 7.8 eV and 1.9 at 11.1 eV."]}, "run_times": {"this_property": ["HSE06 single point with band energies (50 atoms, 16 k-points, bands at 3 k-points): 44 s on 32 vCPUs (Intel Xeon).", "r²SCAN single point with independent-particle optics (50 atoms, 32 k-points, 16-point k-mesh for the optics, 300 bands, k·p interpolation between the k-points): 35 s on 16 vCPUs (AMD EPYC).", "r²SCAN single point with independent-particle optics (50 atoms, 32 k-points, 1 k-point for the optics, 90 empty bands): 28 s on 16 vCPUs (AMD EPYC).", "Together these used 40 vCPU-minutes."]}}